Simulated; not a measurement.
{"formula": "Ca2PuO5", "space_group": "C2/c", "property": "Bader charges", "method": {"name": "r²SCAN+U (U = 1 eV on Pu), with Bader's analysis of the density", "program": "our DFT code", "known_error": "In our tests on over 100 crystals, our DFT code's and VASP's mean charges of an element differed by 0.01 e in the median, and by about 0.3 e at most, in perchlorates, where our DFT code's match a calculation with all the electrons."}, "notes": ["Sites are numbered by element in the order of the structure's list, and are given only where an element's atoms differ by 0.05 e or more.", "A Bader charge is not an oxidation state: in a salt it's usually smaller, and in an alloy it also counts how the atoms share the space.", "Our own script averages the atoms' charges, and gives any maximum of the density on a bond between two like atoms of a non-metal or metalloid to those atoms.", "The values leave out spin–orbit coupling.", "The remaining notes are on the crystal's structure and ground state.", "With spin–orbit coupling a gap in r²SCAN+U is usually too narrow, so it needn't be nearer the real one than the gap without.", "r²SCAN+U can choose the wrong magnetic order, or give one to a crystal that really has none."], "caution": "The crystal's structure or ground state is in some doubt; see the notes after the results.", "values": {"mean_charges_e": {"Ca": 1.61, "Pu": 2.68, "O": -1.18}, "charges_of_unlike_sites_e": {"O1": -1.26, "O2": -1.17, "O3": -1.15}, "mean_basin_volumes_Å3": {"Ca": 12.4, "Pu": 14.0, "O": 16.2}}, "structure": {"cell": {"a": 11.896, "b": 5.606, "c": 7.935, "beta": 114.99}, "sites": [["Ca", "8f", 0.1366, 0.4986, 0.2569], ["Pu", "4a", 0, 0, 0], ["O", "4e", 0, 0.1892, 0.25], ["O", "8f", 0.0706, 0.3086, 0.9598], ["O", "8f", 0.1664, 0.1406, 0.6444]], "relaxed_in": "r²SCAN+U (U = 1 eV on Pu)", "starting_structure": "a calculated one from the Alexandria database"}, "ground_state": {"method": "r²SCAN+U", "program": "our DFT code", "energy_above_hull_meV_per_atom": 21, "magnetic_order": "antiferromagnetic"}, "notes_on_the_results": {"notes": ["The remaining notes are on the crystal's structure and ground state.", "Another structure of this formula, one built by analogy in space group P2_1/c, lies 21 meV per atom below the crystal.", "The ground state's moments on plutonium are the spins alone, without the orbital moments that spin–orbit coupling brings. The real moments on plutonium, and their order, may be quite different, or they may vanish.", "The ground state's band edges weren't searched for again with spin–orbit coupling, so its gap with that may be too wide."]}, "run_times": {"this_property": ["Our DFT code, r²SCAN+U single point with Bader charges (32 atoms, 96 k-points, spin-polarised): 99 s on 16 vCPUs (Intel Xeon)."]}}